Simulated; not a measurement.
{"formula": "IrSbS", "space_group": "P2_13", "property": "Seebeck coefficient against doping and temperature", "of": {"carriers": "holes"}, "method": {"name": "Boltzmann equation at a constant relaxation time, on r²SCAN's bands with spin–orbit coupling", "program": "The DFT code and BoltzTraP2 26.3.1"}, "notes": ["BoltzTraP2 interpolated the bands from 257 k-points that symmetry leaves distinct, and misses further points near the edges by about 3 meV.", "Each mass is that of one parabolic band with as many holes and the same conductivity or Seebeck coefficient.", "While one sign of carrier conducts, the coefficient depends on how the relaxation time changes with energy, and not on its length. The second set of values has scattering in proportion to the density of states, which in doped crystals missed measurements by more, nearly always falling short, and sometimes had the wrong sign.", "The highest power factor is sought among the dopings of 10¹⁷ to 10²¹ per cm³ that give the coefficient the carriers' own sign, and leave the Fermi level within 0.5 eV of the gap.", "Doping only moves the Fermi level in the static crystal's bands, which is crude at 10²¹ per cm³. Phonon drag and polarons are left out, and whether the crystal can be so doped or so heated isn't calculated.", "The remaining notes are on the crystal's structure and ground state.", "The gap in r²SCAN is typically 20 to 30% too narrow, by our tests.", "With spin–orbit coupling a gap in r²SCAN is usually too narrow, so it needn't be nearer the real one than the gap without."], "caution": "Some of these results are doubtful; see the notes after them.", "values": {"net_doping_per_cm3": [1e+18, 1e+19, 1e+20, 1e+21], "seebeck_coefficient_microvolt_per_K": {"300 K": [560, 363, 179, 53], "600 K": [658, 460, 267, 104], "900 K": [718, 521, 325, 146]}, "seebeck_coefficient_with_scattering_by_density_of_states_microvolt_per_K": {"300 K": [498, 302, 124, -5], "600 K": [588, 391, 197, 28], "900 K": [645, 448, 251, 68]}, "conductivity_over_relaxation_time_1e18_per_ohm_m_s": {"300 K": [0.053, 0.52, 5.0, 35], "600 K": [0.041, 0.41, 3.9, 28], "900 K": [0.029, 0.29, 2.9, 22]}, "undoped_seebeck_coefficient_microvolt_per_K": {"900 K": 296}, "undoped_seebeck_coefficient_with_scattering_by_density_of_states_microvolt_per_K": {"900 K": 677}, "undoped_conductivity_over_relaxation_time_1e18_per_ohm_m_s": {"900 K": 0.0013}, "undoped_carriers_of_each_sign_per_cm3": {"900 K": 2.9e+16}, "fermi_level_below_the_valence_band_top_eV": {"300 K": [-0.1, -0.04, 0.03, 0.17], "600 K": [-0.27, -0.15, -0.03, 0.14], "900 K": [-0.47, -0.3, -0.11, 0.09]}, "conductivity_mass_in_electron_masses": {"300 K": [0.54, 0.54, 0.56, 0.81], "600 K": [0.69, 0.69, 0.72, 0.99], "900 K": [0.96, 0.96, 0.99, 1.3]}, "seebeck_mass_in_electron_masses": {"300 K": [1.7, 1.7, 1.7, 1.8], "600 K": [1.8, 1.8, 1.8, 1.9], "900 K": [1.9, 1.9, 1.9, 2.0]}, "highest_power_factor_over_relaxation_time_1e10_W_per_m_K2_s": {"300 K": 17, "600 K": 36, "900 K": 49}, "doping_at_that_power_factor_per_cm3": {"300 K": 2e+20, "600 K": 4e+20, "900 K": 7e+20}, "seebeck_coefficient_at_that_power_factor_microvolt_per_K": {"300 K": 142, "600 K": 164, "900 K": 176}, "gap_of_these_bands_eV": 1.59}, "structure": {"cell": {"a": 6.073}, "sites": [["Ir", "4a", 0.0119, 0.0119, 0.0119], ["Sb", "4a", 0.3779, 0.3779, 0.3779], ["S", "4a", 0.6164, 0.6164, 0.6164]], "relaxed_in": "r²SCAN", "starting_structure": "a calculated one from the Materials Project"}, "ground_state": {"method": "r²SCAN", "program": "dft", "energy_above_hull_meV_per_atom": 0, "magnetic_order": "none"}, "notes_on_the_results": {"notes": ["The bands have a gap of 1.59 eV, against a gap of 1.72 eV without spin–orbit coupling.", "Within 0.3 eV of their top, the valence bands have maxima at a point near k = (0.38, 0, 0.35) (12 valleys, with one spin) and at a point near k = (0.38, 0, 0.37) (12 valleys, with one spin, 0.23 eV lower). Here k is in the reciprocal axes of the conventional cell. Valleys with a barrier of under 15 meV between them count as one. Where the coupling parts the spins, a valley that is named for a point may lie beside it.", "The undoped values hang on the gap, and the coefficient above all on the assumption that electrons and holes have the same relaxation time. At 900 K they hold only for a perfect crystal, since a real one's defects can outnumber so few carriers. At 900 K the coefficient can be tens of μV/K off, since the sums count no state over 18 kT from the Fermi level. At 300 and 600 K the gap is too wide for the sums to give them."], "on_the_method": {"known_error": "In our only tests with gaps over 1 eV in r²SCAN, on three oxides and TiCoSb, whose gaps reach 2.2 eV, it fell short of all 14 measured coefficients, typically by a third."}}, "run_times": {"this_property": ["r²SCAN+SOC single point with band energies, 4 runs (12 atoms, 54 k-points): from 14 s (bands at 8 k-points) to 65 s (bands at 129 k-points) on 16 vCPUs (AMD EPYC), summing to 2.7 min.", "BoltzTraP2, band interpolation and Boltzmann transport (12 atoms, 24 bands, 257 irreducible k-points): 15 s on 4 vCPUs (AMD EPYC).", "BoltzTraP2, band interpolation and search for valleys (12 atoms, 24 bands, 257 irreducible k-points): 10 s on 4 vCPUs (AMD EPYC).", "Together these used 44 vCPU-minutes."]}}